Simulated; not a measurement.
{"formula": "BaMg3TiN4", "space_group": "Cm", "property": "quasiparticle band gap", "method": {"name": "G₀W₀ from r²SCAN, without phonons or spin–orbit coupling, but for the values that name the coupling", "program": "dft", "known_error": "In our tests on nine chalcogenides, nitrides and silicides of early transition metals, G₀W₀ from r²SCAN missed the measured gap by 0.15 eV on average, and was usually too wide."}, "notes": ["For the gap with spin–orbit coupling, each band edge is moved as the coupling moves it in r²SCAN.", "The DFT code gives the quasiparticle levels, and our own scripts extrapolate them in plane waves and k-points and interpolate them onto a denser mesh of k-points.", "Coordinates of k are in the reciprocal axes of the conventional cell."], "structure": {"cell": {"a": 11.807, "b": 3.516, "c": 8.434, "beta": 134.28}, "sites": [["Ba", "2a", 0, 0, 0], ["Mg", "2a", 0.1848, 0, 0.5553], ["Mg", "2a", 0.3748, 0, 0.1948], ["Mg", "2a", 0.651, 0, 0.8303], ["Ti", "2a", 0.8204, 0, 0.4572], ["N", "2a", 0.2541, 0, 0.8546], ["N", "2a", 0.4044, 0, 0.6183], ["N", "2a", 0.62, 0, 0.3696], ["N", "2a", 0.7781, 0, 0.1967]], "relaxed_in": "r²SCAN", "starting_structure": "a calculated one, made by putting other elements into a structure from the Materials Project or the Crystallography Open Database and relaxing it with the learned potential PET-OMat"}, "values": {"band_gap_eV": 3.55, "gap_type": "indirect", "valence_top_at": "near k = (0, 0.19, 0)", "conduction_bottom_at": "near k = (0.83, 0, −0.04)", "least_direct_gap_eV": 3.89, "least_direct_gap_at": "near k = (0.8, 0, −0.03)", "numerical_error_eV": 0.11, "quasiparticle_weight_at_valence_top": 0.74, "quasiparticle_weight_at_conduction_bottom": 0.79, "gap_between_the_same_states_in_r²SCAN_eV": 2.67, "gap_between_the_same_states_with_bare_exchange_eV": 10.5, "band_gap_with_spin_orbit_eV": 3.54, "least_direct_gap_with_spin_orbit_eV": 3.89}, "ground_state": {"method": "r²SCAN", "program": "dft", "energy_above_hull_meV_per_atom": 0, "band_gap_eV": 2.65, "magnetic_order": "none"}, "notes_on_the_results": {"notes": ["In r²SCAN the conduction-band bottom lies elsewhere, at a point near k = (0.32, 0.45, 0.08). G₀W₀ puts the band there 0.11 eV above its own bottom.", "On 45 k-points, with the screening and the empty bands cut off at 100 eV, G₀W₀'s gap is an unconverged 3.31 eV. Extrapolating the mesh, from 24 and 45 points, changes that by +0.01 eV. Extrapolating the basis, by runs with harder PAW files and cutoffs of up to 260 eV on a coarser mesh, and by a remainder that is fitted to higher cutoffs in small cells, changes it by +0.24 eV. An edge lies between the mesh's points, where the correction is interpolated. The numerical error is about ±0.11 eV, mostly from interpolating between the mesh's k-points.", "Spin–orbit coupling changes r²SCAN's gap by under 0.02 eV."]}, "run_times": {"this_property": ["G₀W₀@r²SCAN quasiparticle energies with their ground state, 6 runs (9 atoms): from 6 s (3 k-points, 321 bands, 100 eV screening cutoff) to 37 s (45 k-points, 321 bands, 100 eV screening cutoff) on 4 vCPUs, summing to 1.9 min.", "r²SCAN single point with band energies, 2 runs (9 atoms, 81 k-points): 6 s (bands at 20 k-points) and 7 s (bands at 5 k-points) on 4 vCPUs (AMD EPYC).", "r²SCAN+SOC single point with band energies (9 atoms, 81 k-points, with a search for the band edges over many further k-points): 12 s on 16 vCPUs (AMD EPYC).", "Together these used 12 vCPU-minutes."]}}